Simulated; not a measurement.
{"formula": "ZrNbAu", "space_group": "P4/nmm", "property": "orbital make-up of the electronic states", "method": {"name": "r²SCAN, with Löwdin's projections of the states", "program": "our DFT code", "known_error": "In our tests on 61 crystals, our DFT code and VASP agreed within 0.05 eV on a centre and 1 point on a share nine times in ten, but another choice of orbitals often changes a share by 10 to 60% of itself, and typically moves a centre by 0.1 eV, or by 0.3 for an early metal's d and 0.7 for a metal's p."}, "notes": ["Our DFT code projects the states on free atoms' orbitals, made orthogonal by Löwdin's method, and our own script averages over energy, so counts and shares are approximate.", "A shell's centre is the mean energy of the middle 80% of its filled states, over all its element's atoms, and its marks are the means around their 10% and 90% points. Its count includes its share of the bonds, so a formally empty shell has one too.", "Energies are from the Fermi level, and states are counted down to −12 eV, or −17 for Zr 4d and Nb 4d. A shell may have gaps between its marks, so its centre is a mean and needn't be a level. Weight in a distant band can pull a mark far out, and the centre too.", "Densities of states are of both spins, and are converged to about 5%, except beside narrow peaks and in dips. Those at the Fermi level are averaged over about 0.1 eV, so beside a steep edge they take in its tail.", "The rest of the states lies in shells that aren't named, such as most elements' outer s, or in no orbital, as between the atoms. Most metals' empty p shells aren't projected on, so their neighbours' counts and shares take in part of that weight.", "These states are calculated without spin–orbit coupling, which would split Au 5d."], "structure": {"origin_choice": 2, "cell": {"a": 3.474, "c": 9.564}, "sites": [["Zr", "2c", 0.25, 0.25, 0.2389], ["Nb", "2c", 0.25, 0.25, 0.5753], ["Au", "2c", 0.25, 0.25, 0.9158]], "relaxed_in": "r²SCAN", "starting_structure": "a calculated one from the Alexandria database"}, "values": {"filled_shells": {"Zr 4d": {"electrons_per_atom": 3.1, "centre_eV": -2.11, "lower_mark_eV": -5.5, "upper_mark_eV": -0.4}, "Nb 4d": {"electrons_per_atom": 4.3, "centre_eV": -1.55, "lower_mark_eV": -3.0, "upper_mark_eV": -0.4}, "Au 5d": {"electrons_per_atom": 9.6, "centre_eV": -5.24, "lower_mark_eV": -6.5, "upper_mark_eV": -3.8}}, "states_at_the_fermi_level_per_eV_per_atom": 0.8, "mean_states_per_eV_per_atom_in_ranges_from_the_fermi_level": {"−1.5 to 0 eV": 0.96, "−0.3 to 0 eV": 0.85, "0 to 0.3 eV": 0.79, "0 to 1.5 eV": 0.66}, "shares_at_the_fermi_level_percent": {"Nb 4d": 40, "Zr 4d": 37, "Au 5d": 3, "the rest": 19}, "states_at_the_fermi_level_per_eV_per_atom_of_its_element": {"Zr 4d": 0.9, "Nb 4d": 0.96, "Au 5d": 0.077}}, "ground_state": {"method": "r²SCAN", "program": "our DFT code", "energy_above_hull_meV_per_atom": 26, "magnetic_order": "none"}, "notes_on_the_results": {"notes": ["Within 1.5 eV of the Fermi level the density of states, per eV and atom and averaged over about 0.1 eV, is highest (1.69) at −1.10 eV. It stays above half of that from −1.33 to −0.58 eV. Within 1.5 eV of the Fermi level it is lowest (0.28) at +0.95 eV."]}, "run_times": {"this_property": ["Our DFT code, r²SCAN single point with density of states (6 atoms, 400 k-points, 2,527-point k-mesh for the density of states): 26 s on 4 vCPUs (AMD EPYC)."]}}